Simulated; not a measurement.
{"formula": "Cs2LiCr(CN)6", "space_group": "Fm-3m", "property": "altermagnetism and spin splitting", "method": {"name": "r²SCAN", "program": "dft", "known_error": "Its classing of a given order agreed with a second analysis for all 137 antiferromagnets in our tests, so it is as sure as the calculated order and structure."}, "notes": ["The remaining notes are on the crystal's structure and ground state.", "r²SCAN can choose the wrong magnetic order, or give one to a crystal that really has none."], "caution": "The crystal's structure or ground state is in some doubt; see the notes after the results.", "values": {"is_altermagnet": false, "largest_spin_moment_within_a_sphere_μB": 2.23}, "structure": {"cell": {"a": 10.765}, "sites": [["Cs", "8c", 0.25, 0.25, 0.25], ["Li", "4a", 0, 0, 0], ["Cr", "4b", 0.5, 0.5, 0.5], ["C", "24e", 0.3106, 0, 0], ["N", "24e", 0.2026, 0, 0]], "relaxed_in": "r²SCAN", "starting_structure": "a calculated one from the Materials Project"}, "ground_state": {"method": "r²SCAN", "program": "dft", "energy_above_hull_meV_per_atom": 163, "magnetic_order": "antiferromagnetic"}, "notes_on_the_results": {"notes": ["In the calculated order, spins are opposed in 2/3 of the Cr–Cr pairs at 7.61 Å and in none at 10.77 Å. The real crystal's pattern can be another.", "It isn't an altermagnet, since a translation takes one spin's atoms to the other's, which makes the two spins' bands the same at every k-point. None of the orders that were searched is one.", "The remaining notes are on the crystal's structure and ground state.", "Without a U, the gap in r²SCAN of a compound with moments on an open d shell can be several times too narrow."]}}